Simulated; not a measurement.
{"formula": "YCuS2", "space_group": "Pnma", "property": "doping limits", "method": {"name": "r²SCAN supercells of the charged native defects, at one k-point, corrected for their size, and set against HSE06's band edges", "program": "VASP 6.6.1, with our DFT code for the band edges and the permittivity, and pydefect 0.10.1 for the correction", "known_error": "Where two crystals' limits differed by 0.75 eV or more, the one with the lower value had reached the higher measured carrier density in 26 of 26 p-type pairs, mostly against three oxides, and 36 of 47 n-type ones, and in wide gaps the limits can be too hopeful by 0.7 eV or more."}, "notes": ["The limits are from vacancies of Y, Cu and S; interstitial Y, Cu and S; the antisites S on Y, S on Cu, Y on S, Y on Cu, Cu on S and Cu on Y. Net charges are in brackets, with any spin. With its electrons paired, each is taken at its usual charges, or, if it has none, at growing charges of both signs, up to one that is too great for it, and beyond 4 only as far as its ions' full charges lead. Unpaired electrons are tried where one of those states has a level for them. A listed state needn't be the defect's stable one anywhere in the gap, and at a high charge may include carriers that the host traps beside it. The supercell has 64 atoms, and its images lie 10.1 Å apart. There, at one mean-value k-point, away from Γ, VASP relaxed 94 defect structures with PBEsol, and then, with r²SCAN, each defect's best at each charge that it held. A relaxation stops, often at its first step in the second functional, once it is predicted to gain under 4 meV more in the first or 8 meV in the second, and that gain is counted. One that runs out of steps may have up to 50 meV left. The size correction (after Kumagai and Oba) uses a static permittivity of 13.3 to 16.0 by axis.", "A limit is the Fermi level at which the first of these native defects costs nothing, and says nothing of whether a dopant dissolves or is shallow.", "Aligned by the mean electrostatic potential, HSE06's valence-band top lies 0.65 eV below r²SCAN's, and its conduction-band bottom 0.10 eV above r²SCAN's, whose gap is 1.92 eV with the supercell's settings. HSE06 can make a gap this wide too narrow, and both limits too hopeful. In our tests the limits were up to 0.7 eV too hopeful in main-group oxides and nitrides, and the gaps fell shortest in salts, while those of titanates and a tantalate were about right. The chemical potentials are bounded by the crystal's competing phases, calculated in our DFT code with r²SCAN at 0 K. Any lower form of its own formula is ignored.", "The remaining notes are on the crystal's structure and ground state.", "r²SCAN puts Cu's and Ag's filled d levels too high, so such a compound's gap is typically 0.6 to 1.1 eV too narrow, and can close."], "caution": "Some of these results are doubtful; see the notes after them.", "values": {"host_band_gap_eV": 2.67, "p_type_limit_above_valence_band_eV": 0.5, "n_type_limit_below_conduction_band_eV": 1.24, "growth_for_these_limits": "the best for each doping"}, "structure": {"cell": {"a": 13.454, "b": 3.946, "c": 6.245}, "sites": [["Y", "4c", 0.1345, 0.25, 0.0023], ["Cu", "4c", 0.4565, 0.25, 0.1218], ["S", "4c", 0.2979, 0.25, 0.2562], ["S", "4c", 0.4612, 0.25, 0.7461]], "relaxed_in": "r²SCAN", "starting_structure": "a measured one from the Crystallography Open Database"}, "ground_state": {"method": "r²SCAN", "program": "our DFT code", "energy_above_hull_meV_per_atom": 0, "magnetic_order": "none"}, "notes_on_the_results": {"notes": ["p-type limit: 0.50 eV, counted from the valence-band top into the gap. With the Fermi level there, interstitial Cu (+) costs nothing. This is in the growth that favours p-type doping most, with chemical potentials, counted from the elements at 0 K, of −5.49 eV for Y, −0.22 eV for Cu and −0.35 eV for S, in equilibrium with solid Y₂S₃ (structure by analogy) and solid CuS from the Materials Project. The limit depends on how stable solid Y₂S₃ really is, for which only a predicted structure was used.", "In that growth, with the Fermi level at the valence-band top, the formation energies, in the order in which the donors would pin it, are −0.50 eV for interstitial Cu (+), 0.34 eV for interstitial Y (3+), 0.80 eV for Y on Cu (2+), 1.56 eV for Cu on S (3+), 1.09 eV for the S vacancy (2+), 1.85 eV for interstitial Y (2+, spin 1/2), 4.78 eV for Y on S (5+), 2.29 eV for Cu on S (2+, spin 1/2), 2.32 eV for S on Y (2+, spin 1/2), 4.92 eV for Y on S (4+, spin 1/2), 4.17 eV for Y on S (3+), 2.09 eV for S on Y (+), 2.49 eV for the S vacancy (+, spin 1/2), 2.52 eV for Cu on S (+), 5.46 eV for Y on S (2+, spin 1/2), 2.89 eV for Y on Cu (+, spin 1/2) and 6.96 eV for Y on S (+). Where a defect costs more at a greater charge, by these energies it never takes that charge with the Fermi level in the gap. For a lower form of Y on S (5+) there is only a rough estimate from PBEsol, by which it would pin the Fermi level later. Interstitial Cu (+) has 3 S at 2.26 Å.", "n-type limit: 1.24 eV, counted from the conduction-band bottom into the gap. With the Fermi level there, the Cu vacancy (−) costs nothing. This is in the growth that favours n-type doping most, with chemical potentials, counted from the elements at 0 K, of −4.84 eV for Y, 0.00 eV for Cu and −0.79 eV for S, in equilibrium with elemental Cu and solid Y₂S₃ (structure by analogy).", "In that growth, with the Fermi level at the conduction-band bottom, the formation energies, in the order in which the acceptors would pin it, are −1.24 eV for the Cu vacancy (−), −1.95 eV for Cu on Y (2−), −2.16 eV for the Y vacancy (3−), −0.42 eV for Cu on Y (−, spin 1/2), −0.99 eV for S on Y (3−), −0.59 eV for S on Y (5−), −0.29 eV for S on Y (4−, spin 1/2), −0.06 eV for interstitial S (2−), −0.02 eV for the Y vacancy (2−, spin 1/2), 0.39 eV for S on Y (2−, spin 1/2), 0.60 eV for interstitial S (3−, spin 1/2), 2.58 eV for the S vacancy (3−, spin 1/2), 3.28 eV for Cu on S (3−), 2.21 eV for the S vacancy (2−), 1.12 eV for interstitial S (−, spin 1/2), 3.03 eV for Cu on S (2−, spin 1/2), 1.81 eV for S on Y (−), 2.48 eV for the S vacancy (−, spin 1/2), 9.96 eV for Y on S (4−, spin 1/2), 9.14 eV for Y on S (3−, spin 1), 3.24 eV for Cu on S (−), 7.93 eV for Y on S (2−, spin 1/2) and 7.61 eV for Y on S (−). Where a defect costs more at a greater charge, by these energies it never takes that charge with the Fermi level in the gap. Around the Cu vacancy (−), its 4 nearest S (at first 2.29 to 2.41 Å away) move about 0.05 Å outwards, and its 2 nearest Cu (at first 2.75 Å away) move about 0.05 Å inwards.", "S on Y (3+), S on Cu (3+), S on Cu (+) and S on Cu (2+) are left out, since each doesn't hold that charge here, and takes electrons from the valence band or from distant atoms. Whether a defect holds a charge was tested only in PBEsol or r²SCAN, so a state that is left out might be held with the Fermi level between r²SCAN's band edge and HSE06's. The p-type limit lies beyond r²SCAN's own band edge, so such a state could pin the Fermi level sooner. A hole or an electron in a wide orbital that is made of a band's own states is taken to move with that band's edge from r²SCAN to HSE06. The formation energies above include that change, which is 0.65 eV for S on Y (2+, spin 1/2), 0.65 eV for the Y vacancy (2−, spin 1/2), 0.10 eV for interstitial S (3−, spin 1/2), 0.10 eV for Y on S (3−, spin 1), 0.10 eV for Y on S (2−, spin 1/2) and 0.29 eV for Y on S (4−, spin 1/2).", "Another form of this crystal is 1 meV per atom lower, so this one may be unstable to a distortion that this supercell can't hold."]}, "run_times": {"this_property": ["Our DFT code, r²SCAN single point (16 atoms, 30 k-points): 10 s on 4 vCPUs (AMD EPYC).", "Our DFT code, HSE06 single point with band energies (16 atoms, 30 k-points, bands at 4 k-points): 1.8 min on 16 vCPUs (AMD EPYC).", "Our DFT code, r²SCAN single point with band energies (16 atoms, 64 k-points, bands at 4 k-points): 16 s on 4 vCPUs (AMD EPYC).", "Our DFT code, r²SCAN DFPT Γ-point phonons, permittivity and Born charges with their ground state (16 atoms, 48 k-points, further k-points of its own for the field's response): 88 s on 16 vCPUs (AMD EPYC).", "pydefect, finite-size charge corrections, 140 runs: 2 to 5 s each on 4 vCPUs, summing to 6.2 min.", "Its runs, timed or not, include those on the perfect crystal, and any on an element, but not those behind its hull of competing phases."]}}